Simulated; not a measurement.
{"formula": "Cs2SrEuBi2", "space_group": "P-4m2", "property": "magnetic ground state among collinear orders", "method": {"name": "r²SCAN+rVV10", "program": "dft", "known_error": "On compounds whose moments are Eu's in our tests, it told rightly whether a magnet has a net moment or is an antiferromagnet in 40 of 65, gave a net moment to 25 of the 51 antiferromagnets, and gave moments to all 6 that have no magnetic order. Its competing phases and elements may have used any of our builds. Put on one zero, their energies agreed within 0.13 meV per atom in nine of ten, but about one magnetic run in fifty ended in another state."}, "notes": ["The moments are spins alone, and a site's is that within a sphere whose radius is about 0.4 of its atom's shortest bond.", "The values with spin–orbit coupling rest on a further run, with no atom moved and the spins started along c. All the others leave it out.", "r²SCAN can make the volume of a compound of divalent Eu 5% too small.", "r²SCAN puts europium's filled 4f states too high, so the real gap may be much wider than r²SCAN's.", "The ground state's two gaps alone don't show whether spin–orbit coupling has inverted the bands.", "With spin–orbit coupling a gap in r²SCAN+rVV10 is usually too narrow, unless the bands are inverted, so it needn't be nearer the real one than the gap without."], "caution": "Some of these results are doubtful; see the notes after them.", "values": {"magnetic_order": "antiferromagnetic", "kind_of_order_is_decided_in_this_method": true, "net_moment_μB_per_formula_unit": 0.0, "site_moments_μB": {"Eu": [6.97, -6.97]}, "with_spin_orbit": {"sizes_of_spin_moments_μB": {"Eu": 6.94}}, "without_it_on_the_same_k_points": {"sizes_of_spin_moments_μB": {"Eu": 6.97}}, "list_of_orders": [{"order": "the ground state's order (spins opposed in all of the Eu–Eu pairs at 5.69 Å and none at 8.94 Å)", "energy_meV_per_magnetic_atom": -7.5}, {"order": "spins opposed in all of the Eu–Eu pairs at 5.69 Å and all at 8.94 Å", "energy_meV_per_magnetic_atom": -7.4}, {"order": "spins opposed in half of the Eu–Eu pairs at 5.69 Å and none at 8.94 Å", "energy_meV_per_magnetic_atom": -3.6}, {"order": "spins opposed in half of the Eu–Eu pairs at 5.69 Å and all at 8.94 Å", "energy_meV_per_magnetic_atom": -3.4}, {"order": "parallel spins", "energy_meV_per_magnetic_atom": 0}]}, "structure": {"cell": {"a": 5.688, "c": 8.94}, "sites": [["Cs", "2g", 0, 0.5, 0.3674], ["Sr", "1a", 0, 0, 0], ["Eu", "1b", 0.5, 0.5, 0], ["Bi", "2g", 0, 0.5, 0.8017]], "relaxed_in": "r²SCAN+rVV10", "starting_structure": "a calculated one from the Open Quantum Materials Database"}, "ground_state": {"method": "r²SCAN+rVV10", "program": "dft", "energy_above_hull_meV_per_atom": 1}, "notes_on_the_results": {"notes": ["By their coarse meshes of k-points, the list's energies can be several meV off.", "Spins are opposed in all of the Eu–Eu pairs at 5.69 Å and in none at 8.04 Å. The spins form alternating (110) layers, 4.0 Å apart.", "This is the lowest state found from six collinear starts. The list's distances and energies, per Eu, are from rougher runs with fewer k-points, on the structure relaxed from parallel spins. With the full k-points, and relaxed only where that promised a gain, this state lies 7.3 meV per Eu below parallel spins. Relaxing this order promised next to no gain, so its structure is the one to which the parallel start relaxed. The list leaves out further states, from +0.2 up."]}}